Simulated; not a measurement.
{"formula": "Tl2ScPuSe4", "space_group": "P2/m", "property": "refractive index and optical absorption", "method": {"name": "r²SCAN+rVV10 by independent particles, moved to HSE06's gap, without excitons, local fields, phonons or spin–orbit coupling", "program": "dft", "known_error": "We have no test on magnets, and in our tests on 54 other crystals with direct gaps over 1.2 eV, it missed the refractive index measured below the gap by 3% on average."}, "notes": ["Spin–orbit coupling, which is left out, splits a partly filled f shell, and may change the gap and this spectrum markedly.", "The onsets share the error of HSE06's gap. We have no test on such magnets, and in our tests on four magnetic dioxides of actinides HSE06 missed the measured gap by 0.3 eV on average.", "The remaining notes are on the crystal's structure and ground state.", "A partly filled 5f shell has several states in r²SCAN, and a calculation can end in one that is up to 0.1 eV per atom above the lowest, with another gap and another ranking of the magnetic orders.", "r²SCAN puts the filled 5f levels of plutonium too high and the empty ones too low, so the real gap may be much wider than r²SCAN's.", "With spin–orbit coupling a gap in r²SCAN+rVV10 is usually too narrow, so it needn't be nearer the real one than the gap without.", "r²SCAN+rVV10 can choose the wrong magnetic order, or give one to a crystal that really has none."], "caution": "Some of these results are doubtful; see the notes after them.", "values": {"refractive_index_at_long_wavelengths": 2.8, "electronic_permittivity": 7.83, "refractive_index_at_589_nm": 2.91, "refractive_index_at_589_nm_by_polarisation": {"along b": 2.5, "at 6° from c": 3.05, "nearly perpendicular to the bc plane": 3.18}, "birefringence_at_long_wavelengths": 0.027, "birefringence_at_589_nm": 0.681, "abbe_number": null, "onset_of_direct_absorption_at_1_per_μm_eV": 1.99, "onset_above_band_gap_eV": 0.5, "onset_of_direct_absorption_at_10_per_μm_eV": 2.05, "direct_absorption_at_589_nm_per_μm": 7.7, "efficiency_of_an_ideal_solar_cell_0.5_μm_thick_by_direct_absorption_percent": 17.4}, "structure": {"cell": {"a": 7.142, "b": 4.074, "c": 7.969, "beta": 106.84}, "sites": [["Tl", "1a", 0, 0, 0], ["Tl", "1e", 0.5, 0.5, 0], ["Sc", "1f", 0, 0.5, 0.5], ["Pu", "1g", 0.5, 0, 0.5], ["Se", "2m", 0.2172, 0, 0.6984], ["Se", "2n", 0.2479, 0.5, 0.2946]], "relaxed_in": "r²SCAN+rVV10", "starting_structure": "a calculated one from the Alexandria database"}, "ground_state": {"method": "r²SCAN+rVV10", "program": "dft", "energy_above_hull_meV_per_atom": 13, "magnetic_order": "antiferromagnetic", "kind_of_order_is_decided_in_this_method": false}, "notes_on_the_results": {"notes": ["Every transition is moved up by 0.96 eV, which makes the least direct gap 1.78 eV, as in HSE06. The band gap in HSE06 is 1.49 eV, and without phonons nothing is absorbed between the two.", "The transition across r²SCAN+rVV10's least direct gap is forbidden or nearly so: its Kane energy 2|p|²/m is under 0.01 eV. The first transition at that point whose mean Kane energy is 1 eV or more lies 2.47 eV higher.", "Some polarisation reaches 1 per μm at 1.87 eV, and at 2.40 eV all of them do, a spread of 0.52 eV. The first polarisation lies along b and the last at 50° from c, 90° apart.", "Up to 9 eV, the mean ε₂, smoothed by 0.1 eV, has peaks of 1.5 at 2.1 eV and 13 at 5.2 eV.", "Light of 589 nm lies above the direct gap, so the index there is the real part of a complex one, which we haven't tested and which can change fast with the wavelength. The mean index rises by 0.1212 from 656 to 486 nm, for an Abbe number of 15.7, which doesn't count, since the crystal absorbs at or near those wavelengths.", "The mean indices, the absorption, its onsets and the efficiency are from n and k averaged over the three principal polarisations, whose permittivities are the eigenvalues of the complex tensor. The electronic permittivity is the mean of those eigenvalues in the static limit, and so needn't be the mean index squared. At 589 nm the three polarisations have indices of 2.50, 3.05 and 3.18, and coefficients 4πk/λ of 22, 0.26 and 0.47 per μm. The onsets that are given for single polarisations are for linear ones, which needn't be these. Where the polarisations differ much, a real film or powder can be far from their mean, depending on its grains' size and orientation.", "Sunlight (AM1.5G) offers 29.3 mA/cm² above the band gap of 1.49 eV, of which a film 500 nm thick on a mirror, with no reflection at its front, absorbs 16.0 by direct transitions. With only the radiative loss of a perfect absorber with that gap, a film's efficiency would be 17.4%. That is as uncertain as the absorption near the edge.", "The shift exceeds the gap that it corrects, so the strength of the absorption near the edge is uncertain. Where that absorption is strong, the index is uncertain too, even at long wavelengths. In a magnet one shift for all transitions is crude, and those within an ion's own shell, which colour many such crystals, are missing. With Tl and Pu, spin–orbit coupling could lower the edge by anything from almost nothing to about 1.2 eV, and no value from this spectrum is corrected for that. If p, d or f levels of Tl and Pu form a band edge, spin–orbit coupling mixes them, which can brighten a weak or forbidden transition, though not one that parity forbids, and can shrink the spread between polarisations. r²SCAN+rVV10 misplaces the f levels of Pu, so the transitions from or to them are unreliable.", "The remaining notes are on the crystal's structure and ground state.", "The ground state's moments on plutonium are the spins alone, without the orbital moments that spin–orbit coupling brings. The real moments on plutonium, and their order, may be quite different, or they may vanish."]}, "run_times": {"this_property": ["HSE06 single point with band energies, 2 runs (16 atoms, 18 k-points, bands at 6 k-points, spin-polarised): 7.2 to 16 min each on 16 vCPUs.", "PBEsol+U single point, 6 runs (16 atoms, 6 k-points, spin-polarised): 34 s to 14 min each on 4 vCPUs (Intel Xeon), summing to 27 min.", "PBEsol+U search for the lowest filling of the orbitals (16 atoms, 6 k-points, spin-polarised, light settings): 2.3 min on 4 vCPUs (Intel Xeon).", "PBEsol+U single point, with its SCF unconverged, 2 runs (16 atoms, 6 k-points, spin-polarised): 12 to 14 min each on 4 vCPUs (Intel Xeon).", "r²SCAN+rVV10 single point with independent-particle optics, 2 runs (16 atoms, 100 k-points, spin-polarised): 93 s (1 k-point for the optics, 59 empty bands) and 48 min (113 empty bands, k·p interpolation between the k-points) on 16 vCPUs (Intel Xeon).", "Together these used 23 vCPU-hours."]}}